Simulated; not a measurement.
{"material": "amorphous Hf₀.₉Al₀.₁O₁.₁₉N₀.₅₁ on Ga₂AsP", "family": "amorphous insulators on silicon, germanium and other cubic channels", "design": {"channel": "Ga2AsP", "host": "Hf", "guest": "Al", "share": 0.1, "nitrogen": 0.3}, "what": "one periodic stack of amorphous Hf₀.₉Al₀.₁O₁.₁₉N₀.₅₁ and Ga₂AsP(001), with two interfaces", "formula": "Al5Ga48Hf42As20N27O63P20", "method": "A stack is periodic, with two abrupt interfaces on Ga₂AsP(001), and has no native oxide, interlayer, hydrogen or fixed charge. Both of the channel's faces end in Ga. The insulator has just enough extra anions to take the electrons of the faces' cut bonds. The channel is an unstrained, ordered cell of eight atoms, and not a random alloy. The insulator was melted and quenched between the faces by the learned potential PET-MAD, with every mass set to 25 u, under restraints that keep the channel whole, its back bonds free of anions, the anions apart and the film unpolarised. Then r²SCAN relaxed it for up to about eight steps at one k-point, with the channel's inner planes held, and lined up the two sides by the potentials at their atoms. The insulator's edges are medians over 6 cells of the glass alone, which PET-MAD quenched and r²SCAN relaxed. They are from PBE0 with 1/ε∞ of exact exchange, in one snapshot of PET-MAD's zero-point and 300 K vibrations. The channel's edges are HSE06's at r²SCAN's lattice, with the valence edge raised as spin–orbit coupling raises r²SCAN's. The code is our DFT code, but for the channel's lattice and spin–orbit shift and the glass's ε∞, which are VASP's.", "check_against_measurements": {"summary": "This method failed its check, against internal photoemission from one group on 12 channels and photoemission from seven groups on silicon. Between channels, a change in the insulator's conduction edge over the channel's valence edge was 0.68 eV off (root mean square), where 0.5 was allowed and predicting no change gives 0.70. A change of insulator was 0.69 eV off for electrons, against 0.64, and 0.87 for holes, against 0.92. Without silica, both were about twice as far off as predicting no change. Against internal photoemission, the conduction edges of insulators other than silica lay 0.5 eV too low on silicon, on average, and 0.5 eV too high on germanium. Barriers for holes were 0.7 eV too high on average, and Al₂O₃'s and HfO₂'s on silicon 0.9 to 2.3 eV too high. Nine of the alloy channels weren't compared, SiGe among them. The channel's gap, which the barrier for electrons subtracts, is unchecked, as are the density, the permittivity and the bonds.", "properties": {}}, "caveats": ["The potential feels no long-range field, and it sets where the ions near the interface end up, and so the interface's dipole. Melting eight pairs again in r²SCAN moved their mean barriers by up to 0.7 eV, and the standard errors leave that out.", "A stack has a gap if r²SCAN gives it over 0.3 eV at its one k-point. The others are averaged in, and the mean is unsound if they are the majority.", "By our own rule, a cell is partly crystallised if its cations' strongest Bragg peak is over half a perfect crystal's. Glassy ones have 0.15 to 0.4 of it, and some lie between.", "The hybrid's gaps of these glasses can miss those of real films by about 2 eV either way. Silica's is 9.9 eV against a measured 8.9 (Afanas'ev and Stesmans, 2000)."], "this_stack": {"electron_barrier_ev": 1.264, "hole_barrier_ev": 1.3, "r2scan_gap_at_one_k_point_ev": 1.887}, "mean_of_all_stacks": {"electron_barrier_ev": 0.933, "hole_barrier_ev": 1.633, "percent_with_a_gap": 90.0}, "partly_crystallised": false, "strongest_bragg_peak_of_the_cations": 0.304, "mean_atom_of_the_channel_faces": {"bonds_to_insulator_anions": 2.062, "bonds_to_insulator_cations": 0.0, "bonds_along_the_face": 0.0, "share_with_under_four_bonds": 0.062}, "largest_force_left_ev_angstrom": 0.167, "quench_ps": 14.1, "structure_from_learned_potential": {"lattice_angstrom": [[11.115, 0.0, 0.0], [0.0, 11.115, 0.0], [0.0, 0.0, 30.327]], "sites_fractional": [["Ga", 0.0106, 0.0041, 0.4553], ["Ga", 0.2684, 0.291, 0.4734], ["Ga", 0.0375, 0.4443, 0.4836], ["Ga", 0.2685, 0.7848, 0.4605], ["Ga", 0.4916, 0.9998, 0.4544], ["Ga", 0.7689, 0.2639, 0.4593], ["Ga", 0.5046, 0.5283, 0.4566], ["Ga", 0.7217, 0.7619, 0.4509], ["P", 0.1361, 0.384, 0.4173], ["As", 0.3659, 0.1417, 0.418], ["P", 0.1363, 0.8858, 0.411], ["As", 0.3695, 0.6386, 0.4111], ["P", 0.6265, 0.3808, 0.4184], ["As", 0.8762, 0.1261, 0.4109], ["P", 0.6185, 0.8912, 0.4064], ["As", 0.8829, 0.6308, 0.4217], ["Ga", 0.012, 0.2547, 0.3683], ["Ga", 0.253, 0.0101, 0.3661], ["Ga", 0.0044, 0.7512, 0.3694], ["Ga", 0.2474, 0.5057, 0.3669], ["Ga", 0.5059, 0.2533, 0.3695], ["Ga", 0.7502, 0.005, 0.3636], ["Ga", 0.5032, 0.7523, 0.3645], ["Ga", 0.7524, 0.5077, 0.3707], ["P", 0.125, 0.125, 0.3207], ["As", 0.375, 0.375, 0.3207], ["P", 0.125, 0.625, 0.3207], ["As", 0.375, 0.875, 0.3207], ["P", 0.625, 0.125, 0.3207], ["As", 0.875, 0.375, 0.3207], ["P", 0.625, 0.625, 0.3207], ["As", 0.875, 0.875, 0.3207], ["Ga", 0.0044, 0.0, 0.2749], ["Ga", 0.2456, 0.25, 0.2749], ["Ga", 0.0044, 0.5, 0.2749], ["Ga", 0.2456, 0.75, 0.2749], ["Ga", 0.5044, 0.0, 0.2749], ["Ga", 0.7456, 0.25, 0.2749], ["Ga", 0.5044, 0.5, 0.2749], ["Ga", 0.7456, 0.75, 0.2749], ["P", 0.125, 0.375, 0.2291], ["As", 0.375, 0.125, 0.2291], ["P", 0.125, 0.875, 0.2291], ["As", 0.375, 0.625, 0.2291], ["P", 0.625, 0.375, 0.2291], ["As", 0.875, 0.125, 0.2291], ["P", 0.625, 0.875, 0.2291], ["As", 0.875, 0.625, 0.2291], ["Ga", 0.0044, 0.25, 0.1833], ["Ga", 0.2456, 0.0, 0.1833], ["Ga", 0.0044, 0.75, 0.1833], ["Ga", 0.2456, 0.5, 0.1833], ["Ga", 0.5044, 0.25, 0.1833], ["Ga", 0.7456, 0.0, 0.1833], ["Ga", 0.5044, 0.75, 0.1833], ["Ga", 0.7456, 0.5, 0.1833], ["P", 0.125, 0.125, 0.1374], ["As", 0.375, 0.375, 0.1374], ["P", 0.125, 0.625, 0.1374], ["As", 0.375, 0.875, 0.1374], ["P", 0.625, 0.125, 0.1374], ["As", 0.875, 0.375, 0.1374], ["P", 0.625, 0.625, 0.1374], ["As", 0.875, 0.875, 0.1374], ["Ga", 0.0014, 0.9993, 0.0919], ["Ga", 0.2472, 0.2474, 0.0923], ["Ga", 0.0057, 0.4964, 0.0915], ["Ga", 0.2541, 0.7443, 0.0907], ["Ga", 0.5064, 0.994, 0.0899], ["Ga", 0.7553, 0.2431, 0.0933], ["Ga", 0.4972, 0.5083, 0.0922], ["Ga", 0.7455, 0.7538, 0.0907], ["P", 0.1309, 0.375, 0.0471], ["As", 0.3696, 0.1165, 0.0454], ["P", 0.1241, 0.8707, 0.0488], ["As", 0.388, 0.6328, 0.039], ["P", 0.6289, 0.3739, 0.053], ["As", 0.8731, 0.121, 0.0426], ["P", 0.6321, 0.8743, 0.0407], ["As", 0.869, 0.6196, 0.0429], ["Ga", 0.0221, 0.2352, 0.0031], ["Ga", 0.2262, 0.0014, 0.9991], ["Ga", 0.0174, 0.7354, 0.0032], ["Ga", 0.251, 0.4992, 0.9961], ["Ga", 0.5143, 0.2454, 0.0111], ["Ga", 0.726, 0.0234, 0.9924], ["Ga", 0.5468, 0.7435, 0.9838], ["Ga", 0.7029, 0.5179, 0.006], ["O", 0.4243, 0.3386, 0.8778], ["O", 0.6645, 0.331, 0.9071], ["N", 0.2432, 0.5057, 0.5934], ["N", 0.3556, 0.9528, 0.8419], ["Hf", 0.4135, 0.7751, 0.823], ["N", 0.2352, 0.7802, 0.5204], ["Hf", 0.9234, 0.2089, 0.5372], ["N", 0.1171, 0.841, 0.8727], ["O", 0.2746, 0.8875, 0.9568], ["O", 0.3288, 0.5732, 0.9416], ["Hf", 0.572, 0.283, 0.7425], ["O", 0.1357, 0.5969, 0.7297], ["N", 0.4193, 0.9357, 0.6722], ["N", 0.0104, 0.7788, 0.5721], ["Hf", 0.0969, 0.705, 0.8299], ["Hf", 0.176, 0.6756, 0.5694], ["Hf", 0.6119, 0.2943, 0.642], ["O", 0.9238, 0.0424, 0.6787], ["Hf", 0.3635, 0.2909, 0.8169], ["N", 0.6076, 0.0974, 0.6009], ["O", 0.0269, 0.8114, 0.9499], ["O", 0.8751, 0.4952, 0.9137], ["Al", 0.8631, 0.5449, 0.7939], ["O", 0.3181, 0.4613, 0.6989], ["N", 0.3545, 0.1214, 0.9249], ["Hf", 0.1833, 0.5284, 0.6659], ["N", 0.8833, 0.7023, 0.695], ["Hf", 0.2001, 0.7365, 0.9243], ["O", 0.8085, 0.9859, 0.9398], ["O", 0.9015, 0.3419, 0.4879], ["O", 0.9081, 0.9101, 0.7508], ["O", 0.7342, 0.54, 0.7568], ["Hf", 0.5231, 0.2024, 0.9155], ["O", 0.1496, 0.3415, 0.5168], ["N", 0.9285, 0.6962, 0.797], ["O", 0.2002, 0.369, 0.9519], ["O", 0.621, 0.6355, 0.479], ["Hf", 0.651, 0.6878, 0.5417], ["O", 0.7575, 0.5269, 0.8378], ["N", 0.606, 0.8249, 0.8343], ["N", 0.3058, 0.2495, 0.5977], ["Hf", 0.8373, 0.3159, 0.8998], ["Hf", 0.5355, 0.0112, 0.8102], ["O", 0.3268, 0.7115, 0.6966], ["O", 0.0602, 0.403, 0.6481], ["Hf", 0.4028, 0.9423, 0.9097], ["O", 0.5279, 0.5846, 0.5815], ["O", 0.3977, 0.2872, 0.513], ["N", 0.4738, 0.6544, 0.7701], ["O", 0.7242, 0.2369, 0.7684], ["Al", 0.2229, 0.1022, 0.6135], ["O", 0.1265, 0.844, 0.787], ["Hf", 0.8382, 0.1196, 0.7976], ["O", 0.2176, 0.0528, 0.7617], ["O", 0.6997, 0.0005, 0.7799], ["O", 0.2303, 0.3907, 0.7912], ["N", 0.7496, 0.8276, 0.5094], ["Hf", 0.926, 0.7246, 0.517], ["Hf", 0.7288, 0.6007, 0.898], ["O", 0.9879, 0.8848, 0.4974], ["O", 0.4054, 0.5208, 0.5047], ["N", 0.3342, 0.7574, 0.6016], ["O", 0.5344, 0.047, 0.5133], ["Hf", 0.7833, 0.8398, 0.802], ["Hf", 0.9662, 0.9322, 0.9011], ["Hf", 0.0343, 0.9651, 0.5594], ["Hf", 0.1491, 0.3385, 0.5854], ["Al", 0.9013, 0.3871, 0.6297], ["O", 0.0023, 0.1543, 0.7696], ["N", 0.6185, 0.5853, 0.9588], ["O", 0.1055, 0.6815, 0.6395], ["Al", 0.5419, 0.0389, 0.6537], ["O", 0.0481, 0.5834, 0.5175], ["N", 0.4549, 0.164, 0.7788], ["N", 0.5137, 0.1826, 0.6869], ["O", 0.2128, 0.0992, 0.6763], ["N", 0.8535, 0.9559, 0.8464], ["Hf", 0.8016, 0.085, 0.6323], ["N", 0.5524, 0.8576, 0.9385], ["O", 0.0817, 0.155, 0.587], ["O", 0.1169, 0.604, 0.9758], ["N", 0.5722, 0.0587, 0.8775], ["O", 0.611, 0.1429, 0.9743], ["N", 0.8885, 0.2373, 0.8445], ["Hf", 0.5886, 0.5429, 0.8022], ["Hf", 0.3146, 0.5392, 0.7578], ["Hf", 0.1932, 0.1998, 0.9144], ["O", 0.6246, 0.4192, 0.6907], ["O", 0.6798, 0.7795, 0.7328], ["O", 0.1573, 0.9487, 0.6108], ["Hf", 0.8019, 0.8774, 0.6978], ["O", 0.9781, 0.4419, 0.793], ["Hf", 0.0558, 0.2996, 0.8149], ["O", 0.7564, 0.1659, 0.5104], ["O", 0.1115, 0.6011, 0.8872], ["N", 0.4796, 0.4112, 0.7827], ["O", 0.2175, 0.1852, 0.8395], ["Hf", 0.3729, 0.0605, 0.7262], ["O", 0.5773, 0.6877, 0.6633], ["O", 0.5503, 0.5702, 0.8693], ["O", 0.82, 0.8498, 0.6311], ["O", 0.8286, 0.5271, 0.6428], ["O", 0.0439, 0.0998, 0.5057], ["O", 0.1293, 0.1255, 0.9748], ["N", 0.8648, 0.0395, 0.5706], ["Hf", 0.3835, 0.8716, 0.5466], ["Hf", 0.9124, 0.7004, 0.6239], ["Hf", 0.0755, 0.0451, 0.7161], ["N", 0.7931, 0.2646, 0.6389], ["Hf", 0.0619, 0.467, 0.927], ["O", 0.088, 0.3479, 0.8787], ["Hf", 0.0264, 0.7447, 0.7359], ["O", 0.2648, 0.654, 0.8105], ["O", 0.8132, 0.6444, 0.5655], ["O", 0.4108, 0.8712, 0.4782], ["Hf", 0.4687, 0.4834, 0.9219], ["Hf", 0.2593, 0.8428, 0.6555], ["O", 0.469, 0.3452, 0.9643], ["N", 0.5619, 0.8286, 0.5715], ["O", 0.954, 0.3566, 0.5754], ["O", 0.1145, 0.8746, 0.6997], ["Al", 0.4931, 0.7168, 0.6136], ["Hf", 0.6799, 0.9087, 0.8945], ["O", 0.7989, 0.7571, 0.8976], ["Hf", 0.1846, 0.9884, 0.8275], ["Hf", 0.4875, 0.7832, 0.7183], ["Hf", 0.4532, 0.1748, 0.5616], ["N", 0.4411, 0.9111, 0.7627], ["O", 0.0811, 0.0667, 0.889], ["O", 0.3541, 0.7602, 0.8882], ["O", 0.3397, 0.0314, 0.5724], ["O", 0.6819, 0.999, 0.6767], ["Hf", 0.6867, 0.9851, 0.5438], ["O", 0.5375, 0.3377, 0.5841], ["Hf", 0.4049, 0.4523, 0.5627], ["Hf", 0.718, 0.5918, 0.6931], ["O", 0.9536, 0.3035, 0.952]]}, "structure_after_r2scan": {"lattice_angstrom": [[11.115, 0.0, 0.0], [0.0, 11.115, 0.0], [0.0, 0.0, 30.327]], "sites_fractional": [["Ga", 0.0026, 0.9845, 0.4559], ["Ga", 0.2696, 0.2782, 0.4734], ["Ga", 0.0311, 0.4133, 0.4858], ["Ga", 0.2628, 0.7671, 0.4598], ["Ga", 0.4839, 0.987, 0.4563], ["Ga", 0.7637, 0.2427, 0.4606], ["Ga", 0.5026, 0.5129, 0.4529], ["Ga", 0.7164, 0.7509, 0.4508], ["P", 0.1332, 0.3747, 0.4175], ["As", 0.3664, 0.1341, 0.4182], ["P", 0.1345, 0.8767, 0.4109], ["As", 0.3684, 0.6297, 0.4094], ["P", 0.6285, 0.369, 0.4172], ["As", 0.875, 0.1146, 0.4108], ["P", 0.6144, 0.8848, 0.4074], ["As", 0.8772, 0.6245, 0.4199], ["Ga", 0.0096, 0.2499, 0.3692], ["Ga", 0.2489, 0.0056, 0.3668], ["Ga", 0.0011, 0.747, 0.3694], ["Ga", 0.2415, 0.4997, 0.367], ["Ga", 0.5043, 0.249, 0.3693], ["Ga", 0.745, 0.9997, 0.3641], ["Ga", 0.5006, 0.749, 0.3645], ["Ga", 0.75, 0.5029, 0.3704], ["P", 0.125, 0.125, 0.3207], ["As", 0.375, 0.375, 0.3207], ["P", 0.125, 0.625, 0.3207], ["As", 0.375, 0.875, 0.3207], ["P", 0.625, 0.125, 0.3207], ["As", 0.875, 0.375, 0.3207], ["P", 0.625, 0.625, 0.3207], ["As", 0.875, 0.875, 0.3207], ["Ga", 0.0044, 0.0, 0.2749], ["Ga", 0.2456, 0.25, 0.2749], ["Ga", 0.0044, 0.5, 0.2749], ["Ga", 0.2456, 0.75, 0.2749], ["Ga", 0.5044, 0.0, 0.2749], ["Ga", 0.7456, 0.25, 0.2749], ["Ga", 0.5044, 0.5, 0.2749], ["Ga", 0.7456, 0.75, 0.2749], ["P", 0.125, 0.375, 0.2291], ["As", 0.375, 0.125, 0.2291], ["P", 0.125, 0.875, 0.2291], ["As", 0.375, 0.625, 0.2291], ["P", 0.625, 0.375, 0.2291], ["As", 0.875, 0.125, 0.2291], ["P", 0.625, 0.875, 0.2291], ["As", 0.875, 0.625, 0.2291], ["Ga", 0.0044, 0.25, 0.1833], ["Ga", 0.2456, 0.0, 0.1833], ["Ga", 0.0044, 0.75, 0.1833], ["Ga", 0.2456, 0.5, 0.1833], ["Ga", 0.5044, 0.25, 0.1833], ["Ga", 0.7456, 0.0, 0.1833], ["Ga", 0.5044, 0.75, 0.1833], ["Ga", 0.7456, 0.5, 0.1833], ["P", 0.125, 0.125, 0.1374], ["As", 0.375, 0.375, 0.1374], ["P", 0.125, 0.625, 0.1374], ["As", 0.375, 0.875, 0.1374], ["P", 0.625, 0.125, 0.1374], ["As", 0.875, 0.375, 0.1374], ["P", 0.625, 0.625, 0.1374], ["As", 0.875, 0.875, 0.1374], ["Ga", 0.0011, 1.0, 0.0914], ["Ga", 0.246, 0.2477, 0.0911], ["Ga", 0.0065, 0.496, 0.0903], ["Ga", 0.2533, 0.7453, 0.0909], ["Ga", 0.5073, 0.9929, 0.09], ["Ga", 0.7546, 0.2435, 0.0929], ["Ga", 0.4997, 0.5068, 0.0915], ["Ga", 0.7452, 0.7527, 0.0906], ["P", 0.1296, 0.3738, 0.0435], ["As", 0.3694, 0.1138, 0.0454], ["P", 0.1225, 0.8692, 0.0488], ["As", 0.3862, 0.6322, 0.0391], ["P", 0.6291, 0.3717, 0.0515], ["As", 0.8728, 0.1213, 0.0417], ["P", 0.6302, 0.8711, 0.0409], ["As", 0.8676, 0.6185, 0.0425], ["Ga", 0.0154, 0.2366, 0.9982], ["Ga", 0.2267, 0.9982, 0.9995], ["Ga", 0.0152, 0.7343, 0.0027], ["Ga", 0.2479, 0.5042, 0.9948], ["Ga", 0.5152, 0.2393, 0.0104], ["Ga", 0.7257, 0.0179, 0.9932], ["Ga", 0.5406, 0.7358, 0.9845], ["Ga", 0.7089, 0.511, 0.0026], ["O", 0.4254, 0.3271, 0.8764], ["O", 0.6652, 0.3265, 0.9077], ["N", 0.2417, 0.4704, 0.5901], ["N", 0.3535, 0.9493, 0.8419], ["Hf", 0.4094, 0.7675, 0.8214], ["N", 0.2337, 0.7459, 0.5196], ["Hf", 0.9097, 0.1796, 0.5412], ["N", 0.116, 0.8456, 0.8734], ["O", 0.2733, 0.8844, 0.9569], ["O", 0.3281, 0.5659, 0.9421], ["Hf", 0.5668, 0.26, 0.7415], ["O", 0.13, 0.5542, 0.7248], ["N", 0.4298, 0.8995, 0.6725], ["N", 0.0043, 0.7485, 0.5707], ["Hf", 0.0924, 0.7124, 0.8289], ["Hf", 0.1713, 0.6456, 0.5696], ["Hf", 0.615, 0.253, 0.6394], ["O", 0.9403, 0.0146, 0.6841], ["Hf", 0.3589, 0.2803, 0.8155], ["N", 0.5948, 0.0735, 0.6015], ["O", 0.0217, 0.8118, 0.9498], ["O", 0.8668, 0.5093, 0.9265], ["Al", 0.859, 0.5119, 0.795], ["O", 0.3233, 0.438, 0.6975], ["N", 0.3587, 0.113, 0.9261], ["Hf", 0.183, 0.4879, 0.6631], ["N", 0.8715, 0.6625, 0.6947], ["Hf", 0.1961, 0.7365, 0.9238], ["O", 0.8052, 0.97, 0.9411], ["O", 0.8943, 0.3153, 0.4899], ["O", 0.9058, 0.87, 0.751], ["O", 0.7248, 0.5161, 0.76], ["Hf", 0.5293, 0.1955, 0.9142], ["O", 0.146, 0.3105, 0.5157], ["N", 0.9287, 0.6641, 0.7978], ["O", 0.1907, 0.365, 0.9416], ["O", 0.6133, 0.6218, 0.477], ["Hf", 0.6463, 0.6698, 0.5403], ["O", 0.7736, 0.481, 0.8446], ["N", 0.5953, 0.8164, 0.8352], ["N", 0.29, 0.2049, 0.605], ["Hf", 0.8386, 0.3291, 0.8913], ["Hf", 0.5349, 1.0, 0.8088], ["O", 0.3239, 0.6865, 0.6999], ["O", 0.0616, 0.3614, 0.6476], ["Hf", 0.4016, 0.9345, 0.9093], ["O", 0.5199, 0.5642, 0.5769], ["O", 0.3858, 0.2607, 0.518], ["N", 0.468, 0.6351, 0.7733], ["O", 0.7103, 0.207, 0.7707], ["Al", 0.2059, 0.0618, 0.6168], ["O", 0.1084, 0.8647, 0.7876], ["Hf", 0.8339, 0.0956, 0.7996], ["O", 0.2201, 0.0513, 0.763], ["O", 0.7009, 0.9685, 0.7792], ["O", 0.2252, 0.3816, 0.7906], ["N", 0.7448, 0.8088, 0.5095], ["Hf", 0.9204, 0.6979, 0.5163], ["Hf", 0.7234, 0.5884, 0.8989], ["O", 0.9873, 0.8555, 0.4949], ["O", 0.399, 0.4833, 0.4981], ["N", 0.3262, 0.729, 0.6032], ["O", 0.5231, 0.0266, 0.5152], ["Hf", 0.7785, 0.8156, 0.8076], ["Hf", 0.9673, 0.9351, 0.9019], ["Hf", 0.0274, 0.9344, 0.5585], ["Hf", 0.1471, 0.3023, 0.5849], ["Al", 0.9028, 0.3552, 0.629], ["O", 0.0005, 0.1191, 0.7755], ["N", 0.6125, 0.5805, 0.9587], ["O", 0.0892, 0.6308, 0.6366], ["Al", 0.5466, 0.0072, 0.6548], ["O", 0.0407, 0.5556, 0.5167], ["N", 0.4469, 0.1484, 0.7783], ["N", 0.5147, 0.1503, 0.6877], ["O", 0.2191, 0.0229, 0.6782], ["N", 0.8514, 0.9439, 0.8472], ["Hf", 0.8256, 0.048, 0.6364], ["N", 0.5499, 0.8484, 0.9387], ["O", 0.0655, 0.1196, 0.5894], ["O", 0.1149, 0.6063, 0.9747], ["N", 0.5725, 0.0499, 0.8764], ["O", 0.6108, 0.1356, 0.9742], ["N", 0.8825, 0.2168, 0.8442], ["Hf", 0.5805, 0.5202, 0.8027], ["Hf", 0.3092, 0.5253, 0.7546], ["Hf", 0.2017, 0.1931, 0.9165], ["O", 0.6291, 0.3817, 0.6892], ["O", 0.671, 0.748, 0.7324], ["O", 0.1445, 0.9094, 0.6105], ["Hf", 0.7955, 0.8428, 0.7005], ["O", 0.9568, 0.402, 0.7774], ["Hf", 0.0433, 0.2869, 0.8122], ["O", 0.7457, 0.1417, 0.511], ["O", 0.1106, 0.6076, 0.8854], ["N", 0.4737, 0.3938, 0.7801], ["O", 0.207, 0.1925, 0.8435], ["Hf", 0.3718, 0.0381, 0.7246], ["O", 0.5738, 0.6514, 0.6622], ["O", 0.5529, 0.5534, 0.8693], ["O", 0.833, 0.8261, 0.6345], ["O", 0.8241, 0.4914, 0.642], ["O", 0.0294, 0.0756, 0.5071], ["O", 0.1312, 0.1241, 0.9759], ["N", 0.8563, 0.0061, 0.5705], ["Hf", 0.3773, 0.8438, 0.5467], ["Hf", 0.9067, 0.6673, 0.6228], ["Hf", 0.0713, 0.9802, 0.7304], ["N", 0.7984, 0.2279, 0.6339], ["Hf", 0.051, 0.4726, 0.9242], ["O", 0.0269, 0.3861, 0.8683], ["Hf", 0.0131, 0.6897, 0.7331], ["O", 0.2473, 0.6585, 0.8028], ["O", 0.8049, 0.6193, 0.5648], ["O", 0.3985, 0.8588, 0.4776], ["Hf", 0.4663, 0.473, 0.9222], ["Hf", 0.2575, 0.8222, 0.6583], ["O", 0.4654, 0.3363, 0.964], ["N", 0.5565, 0.806, 0.5721], ["O", 0.956, 0.3333, 0.5743], ["O", 0.1076, 0.8177, 0.7011], ["Al", 0.4875, 0.6905, 0.6136], ["Hf", 0.6763, 0.9029, 0.8957], ["O", 0.7845, 0.7435, 0.8844], ["Hf", 0.1833, 0.9948, 0.8301], ["Hf", 0.4854, 0.7596, 0.7189], ["Hf", 0.4348, 0.145, 0.566], ["N", 0.4366, 0.8921, 0.7631], ["O", 0.081, 0.068, 0.891], ["O", 0.3476, 0.7532, 0.887], ["O", 0.323, 0.9978, 0.5714], ["O", 0.6916, 0.9751, 0.6756], ["Hf", 0.6769, 0.9661, 0.5458], ["O", 0.522, 0.3112, 0.5877], ["Hf", 0.4049, 0.4295, 0.559], ["Hf", 0.7094, 0.5529, 0.6926], ["O", 0.9513, 0.2994, 0.9463]]}, "definitions": "The barrier for holes is the channel's valence edge less the insulator's, and that for electrons is the insulator's conduction edge less the channel's. By our own rule, the glass's valence edge passes over one filled level for every 20 anions, which in oxides usually puts it 0.2 to 0.7 eV under the highest, and with nitrogen can put it further. Its conduction edge passes over up to as many empty levels that are spread over fewer than ten atoms.", "run_times": ["r²SCAN and HSE06 on the channel's crystal in our DFT code (8 atoms): 49 s on 16 vCPUs (AMD EPYC).", "melt, quench and vibrations of the glass with PET-MAD, 6 runs (105 atoms): 884 to 3,028 s each on 4 vCPUs (AMD EPYC, Intel Xeon).", "r²SCAN relaxation of the glass in our DFT code, 6 runs (105 atoms): 165 to 512 s each on 16 vCPUs (AMD EPYC, Intel Xeon).", "levels of the glass in our DFT code, once with HSE06 and twice with dielectric-dependent PBE0, 6 runs (105 atoms): 536 to 952 s each on 16 vCPUs (AMD EPYC, Intel Xeon).", "melt and quench of the insulator on the channel with PET-MAD, 10 runs (225 atoms): 1,006 to 1,425 s each on 16 vCPUs (AMD EPYC, Intel Xeon).", "r²SCAN relaxation of the stack in our DFT code, 10 runs (225 atoms): 273 to 801 s each on 16 vCPUs (AMD EPYC, Intel Xeon)."]}